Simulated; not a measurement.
{"reaction": "BiH2(vinyl) → BiH + C2H4", "what": "Reductive elimination of H–vinyl from dihydrido(vinyl)bismuth, in the gas", "ligands": {"vinyl": "vinyl"}, "about": "Each species is calculated as one uncharged molecule in vacuum, in its lowest form found, whatever its form in a real solid, liquid or vapour. Molecules are chosen to fill series, and some have never been made.", "series": ["Reductive elimination of H–vinyl from MH2(vinyl), in the gas", "Reductive elimination of H–X from BiH2X, in the gas"], "method": {"program": "The DFT code, in Gaussian basis sets, with all electrons and scalar relativity (X2C).", "structures": "Shapes, conformers and spins were searched with the learned potential OrbMol-v2. The lowest few of each spin were then relaxed in PBE0-D3(BJ), which also gave the harmonic vibrations. That used x2c-TZVPPall on C and H, and the energies' basis on other atoms.", "energies": "Single points on those structures, each with a search for lower electronic states, in x2c-TZVPPall (quadruple zeta from K on) with added diffuse functions, and with no counterpoise correction. Open shells are unrestricted, and so is a singlet where that lowers it. Each species has the spin that is lowest in ωB97M-V, which is the main method. ωB97M(2) is a double hybrid.", "CCSD(T)": "On restricted Hartree–Fock orbitals, in x2c-TZVPPall, plus MP2's change on going to x2c-QZVPPall with added diffuse functions. Hf to Hg instead have cc-pwCVTZ-PP and cc-pwCVQZ-PP, with core potentials. The valence is correlated, with any shells just under it, and the rest is frozen. It isn't extrapolated to a complete basis.", "thermal_terms": "An ideal gas at 1 bar, of rigid rotors with PBE0-D3(BJ)'s unscaled harmonic vibrations. The entropy of modes under about 100 cm⁻¹ is damped by Grimme's formula. Only one conformer counts, so entropies and free energies of floppy molecules are rough. All the methods share these terms, and the spin–orbit shift.", "charges_and_bond_orders": "Intrinsic charges and spin populations come from the DFT code's own form of intrinsic atomic orbitals, and bond orders are Wiberg–Mayer indices in similar orbitals.", "spin_orbit_coupling": "Its shift is that of self-consistent two-component PBE0, in a triple-zeta basis with spin–orbit core potentials on heavy atoms. A light degenerate radical has its first-order lowering instead, and a free F, Cl or Br atom has its hydride's shift plus that lowering (an atom's from the DFT code's built-in PBE atom)."}, "check_against_measurements": "This reaction counts as unchecked, as the check had too few cases like it. On 16 measured enthalpies of reductive elimination (of H2, CH4, SiH4 or a halogen, mostly from groups 13 and 14), ωB97M-V is off by a mean of 11 kJ/mol (3.7%), and passes the marks that were set beforehand.", "check_of_the_search": "Of 139 random reactions that were searched again, with 2.5 times the effort and other random starts, 0 of 263 species and 2 of 32 saddles came out over 4 kJ/mol lower. The largest fall in a barrier was 41 kJ/mol (13%). The reaction enthalpies moved by a mean of 0.1 kJ/mol (0.04%). That leaves out 1 whose repeat hadn't ended.", "doubts": ["BiH has a degenerate ground state, whose spin–orbit lowering (about 30 kJ/mol to first order) is treated only roughly, and may be missed in part or wholly. Every method shares that error."], "products_less_reactants": {"enthalpy_at_298_K_kJ_per_mol": {"ωB97M-V": -24.6, "PBE0-D3(BJ)": -17.6, "r²SCAN-D4": -24.3, "ωB97M(2)": -21.0, "CCSD(T)": -22.9}, "agreement": "The 5 values agree on its sign. They span 7 kJ/mol, or 29% of ωB97M-V's.", "its_parts_kJ_per_mol": {"ωB97M-V electronic energy": 13.1, "spin–orbit shift": -44.2, "PBE0-D3(BJ) zero-point energy": 3.4, "heating to 298 K": 3.1}, "PBE0-D3(BJ)_entropy_at_298_K_J_per_mol_K": 118, "ωB97M-V_Gibbs_energy_at_1_bar_kJ_per_mol": {"298 K": -60, "500 K": -84, "700 K": -107}, "D3(BJ)_dispersion's_part_of_PBE0's_value_kJ_per_mol": 7.7}, "barrier": {"path": "One step, in the reactant's spin, in which a hydrogen moves from the centre to the ligand, which leaves. No other mechanism was searched, and one may be faster. No saddle in the product's spin was searched, nor the crossing to it, so the real rate may be higher or lower by powers of ten.", "search": "It's the lowest found in 24 tries with the learned potential OrbMol-v2, refined in PBE0-D3(BJ). It was followed downhill to both sides in PBE0-D3(BJ) too.", "check_against_measurements": "This reaction counts as unchecked, as the check had too few cases like it. A check on 9 measured activation energies (of β-hydride elimination from alkyls of B, Al and Ga, and of the decay of SiH4, Si2H6 and GeH4) missed its marks, as only 5 gave a saddle in PBE0. With ωB97M-V added for such saddles, 9 of the same cases give one, and ωB97M-V is off by a mean of 10 kJ/mol (6.3%), and most on Si2H6, whose saddle lies under its products. Its changes between like molecules are 83% off, and too few are clear for a verdict.", "notes": ["The saddle is a singlet, and leads to products of that spin or to their complex. Reaching the triplet product needs a change of spin, and a saddle in that spin may lie lower."], "from_the_separate_reactants_to_the_saddle_without_tunnelling": {"enthalpy_at_298_K_kJ_per_mol": {"ωB97M-V": 123.6, "PBE0-D3(BJ)": 107.4, "r²SCAN-D4": 101.6, "ωB97M(2)": 121.0, "CCSD(T)": 115.5}, "agreement": "The 5 values agree on its sign. They span 22 kJ/mol, or 18% of ωB97M-V's.", "its_parts_kJ_per_mol": {"ωB97M-V electronic energy": 135.4, "spin–orbit shift": -6.9, "PBE0-D3(BJ) zero-point energy": -3.6, "heating to 298 K": -1.3}, "PBE0-D3(BJ)_entropy_at_298_K_J_per_mol_K": -3, "ωB97M-V_Gibbs_energy_at_1_bar_kJ_per_mol": {"298 K": 125, "500 K": 125, "700 K": 126}, "D3(BJ)_dispersion's_part_of_PBE0's_value_kJ_per_mol": -0.2}, "saddle_in_PBE0-D3(BJ)": {"imaginary_wavenumber_cm⁻¹": 1014, "breaking": [{"bond": "Bi–H", "length_Å": 1.867, "order": 0.64}, {"bond": "Bi–C", "length_Å": 2.316, "order": 0.82}], "forming": [{"bond": "C–H", "length_Å": 1.498, "order": 0.34}], "moving_hydrogen's_intrinsic_charge_e": 0.09, "centre's_intrinsic_charge_e": 0.22, "atoms_Å": "Bi 0.000 0.000 0.000; H 0.622 -1.746 -0.226; H -0.618 -0.514 1.596; C 2.934 -1.450 -0.417; C 1.895 -1.269 0.404; H 3.819 -1.981 -0.082; H 2.941 -1.090 -1.440; H 1.911 -1.671 1.411"}}, "rates": {"method": "Transition-state theory for this one path, with no tunnelling or recrossing. It's capped where the step or its reverse would outrun the collisions of hard spheres 5 Å across. No saddle in the product's spin was searched, nor the crossing to it, so the real rate may be higher or lower by powers of ten. It's the forward rate alone, in the high-pressure limit, so a small molecule at a reactor's pressure can be far slower, and a surface far faster. The rates aren't checked against measurements, and an error of 10 kJ/mol changes one 8-fold at 300 °C. The methods share their entropies, whose error can be tenfold too, and isn't in the spread.", "200 °C": {"log10_of_the_rate_per_s": {"ωB97M-V": -0.8, "PBE0-D3(BJ)": 1.0, "r²SCAN-D4": 1.6, "ωB97M(2)": -0.5, "CCSD(T)": 0.1}, "spread_across_methods_in_powers_of_ten": 2.4, "in_ωB97M-V": {"set_by": "the saddle", "ΔH_kJ_per_mol": 123, "log10_of_the_prefactor_of_exp(−ΔH/RT)_per_s": 12.7}}, "300 °C": {"log10_of_the_rate_per_s": {"ωB97M-V": 1.7, "PBE0-D3(BJ)": 3.1, "r²SCAN-D4": 3.7, "ωB97M(2)": 1.9, "CCSD(T)": 2.4}, "spread_across_methods_in_powers_of_ten": 2.0, "in_ωB97M-V": {"set_by": "the saddle", "ΔH_kJ_per_mol": 122, "log10_of_the_prefactor_of_exp(−ΔH/RT)_per_s": 12.8}}, "400 °C": {"log10_of_the_rate_per_s": {"ωB97M-V": 3.4, "PBE0-D3(BJ)": 4.7, "r²SCAN-D4": 5.1, "ωB97M(2)": 3.6, "CCSD(T)": 4.0}, "spread_across_methods_in_powers_of_ten": 1.7, "in_ωB97M-V": {"set_by": "the saddle", "ΔH_kJ_per_mol": 121, "log10_of_the_prefactor_of_exp(−ΔH/RT)_per_s": 12.8}}}, "species": [{"species": "BiH2(vinyl)", "name": "dihydrido(vinyl)bismuth", "formula": "C2H5Bi", "spin": "singlet", "starts_relaxed": {"by the learned potential": 32, "by DFT, until clearly higher": 4}, "in_PBE0-D3(BJ)": {"bonds_to_the_centre": [{"ligand": "H", "count": 2, "distances_Å": {"Bi–H": 1.79}, "bond_order": 0.97, "relaxed_force_constant_N_per_m": 194, "ligand's_intrinsic_charge_e": -0.11}, {"ligand": "vinyl", "count": 1, "distances_Å": {"Bi–C": 2.228}, "bond_order": 0.94, "relaxed_force_constant_N_per_m": 197, "ligand's_intrinsic_charge_e": -0.23}], "angles_degrees": {"C–Bi–H": [93], "H–Bi–H": [90]}, "centre's_charge_e": {"intrinsic": 0.44, "Bader": 0.91}, "dipole_moment_D": 0.86, "highest_filled_level_eV": -7.34, "orbital_gap_eV": 6.83, "zero_point_energy_kJ_per_mol": 141.6, "entropy_at_298_K_J_per_mol_K": 315, "strongest_harmonic_infrared_bands_[cm⁻¹,km/mol]": [[596, 55], [772, 24], [981, 32], [1249, 38], [1814, 485]], "atoms_Å": "Bi 0.000 0.000 0.000; H -0.554 -1.127 1.275; H -0.133 1.358 1.159; C 3.041 -0.530 -0.495; C 2.152 -0.339 0.468; H 2.769 -0.534 -1.547; H 4.093 -0.695 -0.277; H 2.462 -0.342 1.508"}}, {"species": "BiH", "name": "bismuth monohydride", "formula": "HBi", "spin": "triplet", "⟨S²⟩_in_ωB97M-V": 2.005, "spins_tried": ["singlet", "triplet"], "starts_relaxed": {"by the learned potential": 18, "by DFT, until clearly higher": 2}, "in_PBE0-D3(BJ)": {"bonds_to_the_centre": [{"ligand": "H", "count": 1, "distances_Å": {"Bi–H": 1.792}, "bond_order": 0.99, "relaxed_force_constant_N_per_m": 194, "ligand's_intrinsic_charge_e": -0.09}], "centre's_charge_e": {"intrinsic": 0.09, "Bader": 0.29}, "centre's_intrinsic_spin_population": 2.06, "dipole_moment_D": 0.66, "highest_filled_level_eV": -6.15, "orbital_gap_eV": 3.42, "zero_point_energy_kJ_per_mol": 10.8, "entropy_at_298_K_J_per_mol_K": 214, "strongest_harmonic_infrared_bands_[cm⁻¹,km/mol]": [[1811, 232]], "atoms_Å": "Bi 0.000 0.000 0.000; H -0.210 0.771 1.604"}}, {"species": "C2H4", "name": "ethylene", "formula": "C2H4", "smiles": "C=C", "spin": "singlet"}], "run_times": ["search over shapes, conformers and spins, with the learned potential OrbMol-v2, 3 runs (2 to 8 atoms): 14 to 31 s each on 4 vCPUs (AMD EPYC).", "PBE0-D3(BJ) relaxations and vibrations, in the DFT code, 3 runs (2 to 8 atoms): 10 to 300 s each on 4 vCPUs (AMD EPYC).", "single points in four functionals, with PBE0's charges and bond orders, in the DFT code, 4 runs (2 to 8 atoms): 17 to 95 s each on 4 vCPUs (AMD EPYC).", "PBE0 single points without and with spin–orbit coupling, in the DFT code, 4 runs (2 to 8 atoms): 3 to 7 s each on 4 vCPUs (AMD EPYC).", "CCSD(T) in a triple-zeta basis, and MP2 in a quadruple-zeta one, in the DFT code, 2 runs (8 atoms): 21 to 32 s each on 8 vCPUs (AMD EPYC).", "CCSD(T) in a triple-zeta basis, and MP2 in a quadruple-zeta one, in the DFT code, 2 runs (2 to 6 atoms): 5 to 8 s each on 4 vCPUs (AMD EPYC).", "search for the saddle point, with the learned potential OrbMol-v2 (8 atoms): 75 s on 4 vCPUs (AMD EPYC).", "PBE0-D3(BJ) saddle search and vibrations, in the DFT code (8 atoms): 320 s on 4 vCPUs (AMD EPYC)."]}